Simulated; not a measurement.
{"formula": "Sc3Co2Ge3", "space_group": "Cmcm", "property": "relaxed structure and formation energy", "method": {"name": "r²SCAN", "program": "dft", "known_error": "On magnetic metals in our tests, it missed measured formation enthalpies by 0.08 eV per atom and volumes by 2% on average. Its competing phases and elements may have used one too. Put on one zero, their energies agreed within 0.13 meV per atom in nine of ten, but about one magnetic run in fifty ended in another state."}, "notes": ["A learned potential took the relaxation's first steps, and DFT finished it. No distortion of lower symmetry was looked for, except any that an order of spins or orbitals brings, so the crystal may be unstable against one.", "The hull is built from a list of measured and predicted phases of these elements, in the same method. Most of those were relaxed by a learned potential and then loosely by DFT, which in a few left the potential's cell as it was.", "In our tests the cohesive energies of 22 transition metals missed by 0.4 eV per atom on average, and a compound carries its elements' errors in proportion.", "The states at the Fermi level are averaged over about 0.1 eV.", "A label such as Sc1 counts that element's sites, in the structure's order.", "The formation energy is relative to hcp Sc (ferromagnetic in r²SCAN, unlike the real metal; the moments lower it by about 40 meV per atom), ferromagnetic fcc Co (lower in r²SCAN than its usual form) and diamond Ge.", "Our list of phases has no other structure of this formula, so none was compared.", "r²SCAN puts the magnetic metals Cr, Fe and Co too low in energy beside many of their compounds, so one that has been made can seem unstable, most of all where that element is among its competing phases. In our tests, the formation energies of CoSb, Co₂P, Zr₂Co, HfCo₂, FeGe, FeSi and Cr₃Si lay about 0.1 to 0.2 eV per atom above measured ones, but those of Pt's alloys with Cr or Fe (CrPt₃, FePt, FePt₃ and Fe₃Pt) lay about as far below.", "r²SCAN can give a metal moments that are too large, or that the real one lacks, and can choose the wrong order."], "values": {"formation_energy_eV_per_atom": -0.726, "energy_above_hull_meV_per_atom": 12, "cohesive_energy_eV_per_atom": 4.87, "band_gap_eV": 0.0, "states_at_fermi_level_per_eV_per_atom": 0.35, "unenhanced_sommerfeld_coefficient_mJ_per_K2_per_mol_of_atoms": 0.83, "density_g_per_cm3": 5.93, "volume_Å3_per_atom": 16.47, "magnetic_order": "antiferromagnetic", "kind_of_order_is_decided_in_this_method": true, "net_moment_μB_per_formula_unit": 0.0, "dimensions_of_bonding": 3, "is_polar": false, "nearest_neighbours_Å": {"Co–Ge": 2.31, "Sc–Ge": 2.73}, "neighbours": {"Sc1": "5 Ge (2 at 2.73, 2 at 2.82 and 1 at 3.00 Å), 4 Co at 3.02 Å and 6 Sc (2 at 3.29 and 4 at 3.52 Å)", "Sc2": "7 Ge at 2.83 to 3.14 Å, 4 Co (2 at 2.89, 1 at 2.91 and 1 at 2.95 Å) and 5 Sc at 3.29 to 3.66 Å", "Co": "4 Ge (2 at 2.31, 1 at 2.42 and 1 at 2.49 Å) and 6 Sc at 2.89 to 3.02 Å", "Ge1": "2 Co at 2.49 Å (118° apart) and 7 Sc (2 at 2.82, 4 at 2.83 and 1 at 3.00 Å)", "Ge2": "3 Co (2 at 2.31 and 1 at 2.42 Å), 1 Ge at 2.57 Å and 6 Sc at 2.73 to 3.14 Å"}, "shortest_distances_of_other_pairs_Å": {"Co–Co": 3.14}, "lowest_mixture_of_other_formulas": [{"formula": "ScCoGe", "space_group": "Pnma", "share_of_atoms": 0.75, "formation_energy_eV_per_atom": -0.686, "structure_is_from": "the Materials Project"}, {"formula": "ScGe", "space_group": "Cmcm", "share_of_atoms": 0.25, "formation_energy_eV_per_atom": -0.895, "structure_is_from": "the Materials Project"}], "energy_above_that_mixture_meV_per_atom": 12}, "measured": ["Measured at an unlisted temperature: a = 4.078 Å, b = 9.930 Å and c = 13.243 Å (Neorganicheskie Materialy 27, 1433, 1991; COD 1527681). The relaxed volume is 1.7% smaller. In the measured cell, the relaxed fractional coordinates put every atom within 0.10 Å of its measured place.", "Measured: volume 16.76 Å³/atom (diffraction)."], "structure": {"cell": {"a": 4.029, "b": 9.962, "c": 13.129}, "sites": [["Sc", "4c", 0, 0.1429, 0.25], ["Sc", "8f", 0, 0.4179, 0.1108], ["Co", "8f", 0, 0.2873, 0.5874], ["Ge", "4c", 0, 0.8413, 0.25], ["Ge", "8f", 0, 0.116, 0.0429]], "relaxed_in": "r²SCAN", "before_relaxation": {"source": "a measured one from the Crystallography Open Database", "space_group": "Cmcm", "cell": {"a": 4.078, "b": 9.93, "c": 13.243}, "sites": [["Sc", "4c", 0, 0.141, 0.25], ["Sc", "8f", 0, 0.417, 0.1105], ["Co", "8f", 0, 0.2901, 0.5945], ["Ge", "4c", 0, 0.85, 0.25], ["Ge", "8f", 0, 0.1203, 0.0404]]}}, "run_times": {"relaxation_and_ground_state": ["r²SCAN single point, 4 runs (16 atoms): from 18 s (160 k-points, light settings) to 1.9 min (240 k-points, spin-polarised, light settings) on 4 vCPUs, summing to 3.7 min.", "r²SCAN single point, 16 runs (spin-polarised): from 17 s (16 atoms, 160 k-points, light settings) to 1.9 min (32 atoms, 192 k-points) on 16 vCPUs (AMD EPYC), summing to 13 min.", "r²SCAN relaxation (16 atoms, 180 k-points, spin-polarised, 6 steps): 24 s on 16 vCPUs (AMD EPYC).", "r²SCAN single point with band energies (32 atoms, 192 k-points, bands at 102 k-points, spin-polarised): 7 s on one H100 GPU.", "Together these used 3.7 vCPU-hours and 7 s of an H100."]}}